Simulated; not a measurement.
{"formula": "Rb2NaLiO2", "space_group": "Ibam", "property": "refractive index and optical absorption", "method": {"name": "r²SCAN+rVV10 by independent particles, moved to HSE06's gap, without excitons, local fields, phonons or spin–orbit coupling", "program": "dft", "known_error": "In our tests on 54 crystals with direct gaps over 1.2 eV, it missed the refractive index measured below the gap by 3% on average, while Abbe numbers were about a quarter too high, and absorption near the edge was often only half the measured."}, "notes": ["The onsets rest on HSE06's gap, which is too narrow in such oxides, and leave out excitons, which lower a real edge and so take back some of that error: little of it in MgO, and more than all of it in cubic Li₂O.", "The remaining notes are on the crystal's structure and ground state.", "The gap in r²SCAN+rVV10 is typically 20 to 30% too narrow, by our tests."], "caution": "The crystal's structure or ground state is in some doubt; see the notes after the results.", "structure": {"cell": {"a": 5.476, "b": 13.156, "c": 5.346}, "sites": [["Rb", "8j", 0.234, 0.3296, 0], ["Na", "4a", 0, 0, 0.25], ["Li", "4b", 0.5, 0, 0.25], ["O", "8j", 0.2209, 0.5844, 0]], "relaxed_in": "r²SCAN+rVV10", "starting_structure": "a calculated one from the Alexandria database"}, "values": {"refractive_index_at_long_wavelengths": 1.76, "electronic_permittivity": 3.08, "refractive_index_at_589_nm": 1.79, "refractive_index_at_589_nm_by_polarisation": {"along a": 1.8, "along b": 1.81, "along c": 1.78}, "birefringence_at_long_wavelengths": 0.027, "birefringence_at_589_nm": 0.03, "abbe_number": 27, "onset_of_direct_absorption_at_1_per_μm_eV": 4.12, "onset_above_band_gap_eV": 0.07, "onset_of_direct_absorption_at_10_per_μm_eV": 4.86, "direct_absorption_at_589_nm_per_μm": 0, "efficiency_of_an_ideal_solar_cell_0.5_μm_thick_by_direct_absorption_percent": 0.0}, "ground_state": {"method": "r²SCAN+rVV10", "program": "dft", "energy_above_hull_meV_per_atom": 38, "magnetic_order": "none"}, "notes_on_the_results": {"notes": ["Every transition is moved up by 0.83 eV, which makes the least direct gap 4.10 eV, as in HSE06. The band gap in HSE06 is 4.05 eV, and without phonons nothing is absorbed between the two.", "The transition across r²SCAN+rVV10's least direct gap, at Γ, is allowed: its Kane energy 2|p|²/m is 2.90 eV, as a mean over polarisations (4.7 along a, 0.00 along b and 4.0 along c). That is summed over the 2 transitions within about 0.03 eV of the lowest.", "Some polarisation reaches 1 per μm at 4.11 eV, and at 4.38 eV all of them do, a spread of 0.27 eV. By axis, it is first reached at 4.11 eV along a, 4.38 eV along b and 4.11 eV along c.", "Up to 11 eV, the mean ε₂, smoothed by 0.1 eV, has peaks of 2.5 at 6.2 eV, 3.5 at 7.2 eV, 3.7 at 7.9 eV and 3.5 at 8.4 eV.", "The remaining notes are on the crystal's structure and ground state.", "The crystal's strongest bonds, judged by their lengths, formed layers before its relaxation, and now form a three-dimensional network."]}, "run_times": {"this_property": ["HSE06 single point with band energies (12 atoms, 32 k-points, bands at 4 k-points): 10 s on 16 vCPUs (Intel Xeon).", "r²SCAN+rVV10 single point with independent-particle optics (12 atoms, 96 k-points, 48-point k-mesh for the optics, 82 bands, k·p interpolation between the k-points): 34 s on 4 vCPUs (Intel Xeon).", "r²SCAN+rVV10 single point with independent-particle optics (12 atoms, 96 k-points, 1 k-point for the optics, 21 empty bands): 27 s on 4 vCPUs (Intel Xeon).", "Together these used 6.7 vCPU-minutes."]}}